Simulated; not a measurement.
{"formula": "MnFeAl12", "space_group": "Amm2", "property": "orbital make-up of the electronic states", "method": {"name": "r²SCAN, with Löwdin's projections of the states", "program": "our DFT code", "known_error": "In our tests on 61 crystals, our DFT code and VASP agreed within 0.05 eV on a centre and 1 point on a share nine times in ten, but another choice of orbitals often changes a share by 10 to 60% of itself, and typically moves a centre by 0.1 eV, or by 0.3 for an early metal's d and 0.7 for a metal's p."}, "notes": ["Our DFT code projects the states on free atoms' orbitals, made orthogonal by Löwdin's method, and our own script averages over energy, so counts and shares are approximate.", "A shell's centre is the mean energy of the middle 80% of its filled states, over all its element's atoms, and its marks are the means around their 10% and 90% points. Its count includes its share of the bonds, so a formally empty shell has one too.", "Energies are from the Fermi level, and states are counted down to −12 eV, or −17 for Al 3p. A shell may have gaps between its marks, so its centre is a mean and needn't be a level. Weight in a distant band can pull a mark far out, and the centre too.", "Densities of states are of both spins, and are converged to about 5%, except beside narrow peaks and in dips. Those at the Fermi level are averaged over about 0.1 eV, so beside a steep edge they take in its tail.", "The rest of the states lies in shells that aren't named, such as most elements' outer s, or in no orbital, as between the atoms. Most metals' empty p shells aren't projected on, so their neighbours' counts and shares take in part of that weight.", "The remaining notes are on the crystal's structure and ground state.", "r²SCAN puts the magnetic metals Cr, Fe and Co too low in energy beside many of their compounds, so one that has been made can seem unstable, most of all where that element is among its competing phases.", "r²SCAN can give a metal moments that are too large, or that the real one lacks, and can choose the wrong order."], "structure": {"cell": {"a": 8.72, "b": 7.449, "c": 6.405}, "sites": [["Mn", "2a", 0, 0, 0], ["Fe", "2b", 0.5, 0, 0.0773], ["Al", "4c", 0.1507, 0, 0.6819], ["Al", "4c", 0.3488, 0, 0.3909], ["Al", "4d", 0, 0.1827, 0.3279], ["Al", "4e", 0.5, 0.1828, 0.7484], ["Al", "8f", 0.2513, 0.1752, 0.0359]], "relaxed_in": "r²SCAN", "starting_structure": "a calculated one from the Materials Project"}, "values": {"filled_shells": {"Mn 3d": {"electrons_per_atom": 6.3, "centre_eV": -1.75, "lower_mark_eV": -3.7, "upper_mark_eV": -0.6}, "Fe 3d": {"electrons_per_atom": 7.2, "centre_eV": -1.89, "lower_mark_eV": -3.6, "upper_mark_eV": -0.8}, "Al 3p": {"electrons_per_atom": 2.1, "centre_eV": -4.37, "lower_mark_eV": -8.8, "upper_mark_eV": -1.0}}, "states_at_the_fermi_level_per_eV_per_atom": 0.24, "mean_states_per_eV_per_atom_in_ranges_from_the_fermi_level": {"−1.5 to 0 eV": 0.51, "−0.3 to 0 eV": 0.23, "0 to 0.3 eV": 0.26, "0 to 1.5 eV": 0.39}, "shares_at_the_fermi_level_percent": {"Al 3p": 47, "Mn 3d": 17, "Fe 3d": 14, "the rest": 22}, "states_at_the_fermi_level_per_eV_per_atom_of_its_element": {"Mn 3d": 0.57, "Fe 3d": 0.49, "Al 3p": 0.13}}, "ground_state": {"method": "r²SCAN", "program": "our DFT code", "energy_above_hull_meV_per_atom": 8, "magnetic_order": "antiferromagnetic"}, "notes_on_the_results": {"notes": ["Within 1.5 eV of the Fermi level the density of states, per eV and atom and averaged over about 0.1 eV, is highest (0.84) at −1.10 eV. Within 1.5 eV of the Fermi level it is lowest (0.23) at −0.15 eV."]}, "run_times": {"this_property": ["Our DFT code, r²SCAN single point with density of states (28 atoms, 120 k-points, 720-point k-mesh for the density of states, spin-polarised): 1.7 min on 16 vCPUs (AMD EPYC)."]}}